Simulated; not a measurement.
{"formula": "CaTiO3", "space_group": "Pnma", "property": "phonon spectrum", "method": {"name": "harmonic phonons by finite displacements in r²SCAN", "program": "Our DFT code for the forces and phonopy 4.13 for the interpolation, with our own scripts for the force constants and sums", "known_error": "In our tests of r²SCAN, 11 of 136 crystals with a measured structure had an imaginary mode, and in 7 crystals whose lowest mode was at 20i to 73i cm⁻¹, VASP's lay within 9 cm⁻¹ of it."}, "notes": ["The force constants are from frozen waves at 8 distinct wavevectors, on a superlattice that is at least 10 Å across.", "The LO–TO splitting is from Born charges and ε∞ found by perturbation theory in our DFT code with r²SCAN.", "The zone's boundary is listed only where a wave doubles the cell.", "The dispersion's lines are in the reciprocal axes of the conventional cell, and run from Γ up to the wave that doubles the primitive cell. A point with * is interpolated, which is least sure for the lowest branches, and can make a real mode imaginary. At ζ = 0 the longitudinal modes have their shift for that direction.", "A negative frequency is an imaginary one.", "Wavevectors q are in the reciprocal axes of the conventional cell.", "The remaining notes are on the crystal's structure and ground state.", "The gap in r²SCAN is typically 20 to 30% too narrow, by our tests."], "caution": "Some of these results are doubtful; see the notes after them.", "values": {"has_imaginary_modes": true, "most_imaginary_frequency_cm-1": -33, "most_imaginary_at": "Γ", "highest_frequency_cm-1": 813, "optical_frequencies_at_gamma_cm-1": [-33, 25, 45, 77, 94, 110, 143, 152, 160, 166, 169, 179, 187, 188, 197, 202, 204, 219, 224, 228, 240, 253, 254, 265, 283, 294, 296, 308, 325, 343, 348, 350, 361, 371, 375, 429, 429, 437, 445, 460, 466, 469, 482, 494, 494, 496, 497, 500, 504, 515, 522, 526, 538, 567, 749, 778, 813], "frequencies_at_zone_boundary_cm-1": {"q = (0, 1/2, 0)": [50, 50, 54, 54, 118, 118, 125, 125, 162, 162, 175, 175, 176, 176, 191, 191, 193, 193, 210, 210, 239, 239, 240, 240, 265, 265, 288, 288, 306, 306, 331, 331, 332, 332, 347, 347, 406, 406, 411, 411, 475, 475, 477, 477, 480, 480, 488, 488, 496, 496, 512, 512, 521, 521, 523, 523, 769, 769, 800, 800], "q = (1/2, 0, 1/2)": [59, 59, 68, 68, 106, 106, 113, 113, 142, 142, 143, 143, 172, 172, 182, 182, 203, 203, 208, 208, 237, 237, 266, 266, 269, 269, 309, 309, 314, 314, 314, 314, 335, 335, 371, 371, 380, 380, 385, 385, 435, 435, 484, 484, 484, 484, 498, 498, 511, 511, 514, 514, 514, 514, 565, 565, 741, 741, 784, 784], "q = (1/2, 1/2, 1/2)": [82, 82, 82, 82, 134, 134, 134, 134, 150, 150, 150, 150, 172, 172, 172, 172, 244, 244, 244, 244, 253, 253, 253, 253, 292, 292, 292, 292, 326, 326, 326, 326, 362, 362, 362, 362, 395, 395, 395, 395, 434, 434, 434, 434, 474, 474, 474, 474, 517, 517, 517, 517, 546, 546, 546, 546, 771, 771, 771, 771], "q = (0, 0, 1/2)": [93, 93, 118, 118, 136, 136, 142, 142, 157, 157, 175, 175, 202, 202, 202, 202, 214, 214, 239, 239, 257, 257, 265, 265, 276, 276, 298, 298, 321, 321, 322, 322, 348, 348, 355, 355, 392, 392, 405, 405, 424, 424, 430, 430, 480, 480, 496, 496, 511, 511, 516, 516, 532, 532, 536, 536, 774, 774, 794, 794], "q = (1/2, 0, 0)": [93, 93, 124, 124, 141, 141, 142, 142, 160, 160, 169, 169, 188, 188, 216, 216, 232, 232, 234, 234, 248, 248, 253, 253, 298, 298, 301, 301, 329, 329, 332, 332, 347, 347, 348, 348, 375, 375, 413, 413, 426, 426, 441, 441, 495, 495, 500, 500, 503, 503, 513, 513, 524, 524, 533, 533, 774, 774, 793, 793], "q = (0, 1/2, 1/2)": [112, 112, 124, 124, 136, 136, 150, 150, 161, 161, 173, 173, 203, 203, 217, 217, 238, 238, 245, 245, 261, 261, 287, 287, 303, 303, 303, 303, 325, 325, 340, 340, 348, 348, 355, 355, 376, 376, 393, 393, 406, 406, 414, 414, 494, 494, 500, 500, 505, 505, 521, 521, 522, 522, 530, 530, 790, 790, 793, 793], "q = (1/2, 1/2, 0)": [120, 120, 120, 120, 143, 143, 143, 143, 165, 165, 165, 165, 218, 218, 218, 218, 244, 244, 244, 244, 288, 288, 288, 288, 306, 306, 306, 306, 329, 329, 329, 329, 335, 335, 335, 335, 394, 394, 394, 394, 413, 413, 413, 413, 504, 504, 504, 504, 512, 512, 512, 512, 518, 518, 518, 518, 792, 792, 792, 792]}, "dispersion_cm-1": {"(ζ, 0, 0)": {"ζ = 0": [-33, 0, 0, 0, 45, 77, 94, 110, 143, 152, 160, 162, 169, 179, 187, 188, 197, 202, 204, 219, 220, 228, 240, 253, 254, 263, 283, 294, 296, 300, 325, 343, 348, 350, 361, 371, 375, 429, 429, 437, 445, 460, 466, 469, 473, 482, 494, 496, 497, 500, 500, 504, 515, 526, 538, 567, 749, 769, 778, 813], "ζ = 1/4*": [63, 74, 109, 115, 120, 120, 134, 148, 150, 156, 157, 164, 171, 185, 193, 195, 205, 213, 216, 219, 226, 240, 249, 264, 271, 282, 293, 300, 311, 312, 316, 317, 343, 351, 354, 365, 400, 400, 404, 429, 441, 456, 461, 467, 473, 488, 489, 490, 495, 497, 507, 520, 521, 522, 534, 556, 761, 771, 777, 812], "ζ = 1/2": [93, 93, 124, 124, 141, 141, 142, 142, 160, 160, 169, 169, 188, 188, 216, 216, 232, 232, 234, 234, 248, 248, 253, 253, 298, 298, 301, 301, 329, 329, 332, 332, 347, 347, 348, 348, 375, 375, 413, 413, 426, 426, 441, 441, 495, 495, 500, 500, 503, 503, 513, 513, 524, 524, 533, 533, 774, 774, 793, 793]}, "(0, ζ, 0)": {"ζ = 0": [-33, 0, 0, 0, 25, 73, 77, 110, 143, 152, 160, 166, 169, 177, 187, 188, 197, 202, 204, 219, 224, 228, 240, 250, 253, 265, 283, 294, 296, 308, 325, 343, 348, 350, 361, 371, 375, 413, 429, 437, 445, 460, 466, 469, 478, 486, 493, 494, 496, 497, 500, 504, 515, 522, 538, 567, 749, 778, 778, 813], "ζ = 1/4*": [13, 33, 66, 69, 71, 75, 98, 136, 144, 163, 167, 168, 171, 186, 192, 196, 198, 202, 204, 216, 219, 231, 236, 247, 256, 266, 268, 292, 295, 305, 320, 338, 340, 346, 360, 383, 384, 409, 414, 425, 460, 465, 466, 471, 487, 488, 490, 494, 495, 495, 498, 510, 513, 518, 534, 551, 757, 776, 785, 811], "ζ = 1/2": [50, 50, 54, 54, 118, 118, 125, 125, 162, 162, 175, 175, 176, 176, 191, 191, 193, 193, 210, 210, 239, 239, 240, 240, 265, 265, 288, 288, 306, 306, 331, 331, 332, 332, 347, 347, 406, 406, 411, 411, 475, 475, 477, 477, 480, 480, 488, 488, 496, 496, 512, 512, 521, 521, 523, 523, 769, 769, 800, 800]}, "(0, 0, ζ)": {"ζ = 0": [0, 0, 0, 25, 45, 77, 94, 110, 143, 152, 157, 166, 169, 179, 187, 188, 197, 202, 204, 213, 224, 228, 240, 253, 254, 265, 283, 294, 296, 308, 317, 343, 348, 350, 361, 371, 373, 419, 429, 429, 445, 460, 466, 469, 482, 493, 494, 496, 497, 500, 502, 504, 515, 522, 526, 567, 749, 770, 778, 813], "ζ = 1/4*": [63, 73, 102, 103, 122, 123, 138, 148, 155, 157, 158, 168, 176, 182, 190, 197, 201, 204, 209, 219, 231, 245, 249, 263, 265, 271, 284, 294, 309, 319, 321, 333, 333, 335, 361, 382, 389, 397, 403, 417, 440, 451, 462, 465, 467, 477, 487, 492, 505, 509, 515, 516, 521, 522, 531, 558, 762, 771, 777, 812], "ζ = 1/2": [93, 93, 118, 118, 136, 136, 142, 142, 157, 157, 175, 175, 202, 202, 202, 202, 214, 214, 239, 239, 257, 257, 265, 265, 276, 276, 298, 298, 321, 321, 322, 322, 348, 348, 355, 355, 392, 392, 405, 405, 424, 424, 430, 430, 480, 480, 496, 496, 511, 511, 516, 516, 532, 532, 536, 536, 774, 774, 794, 794]}}, "density_of_states": {"bin_width_cm-1": 50, "percent_of_modes": [0, 3, 11, 11, 12, 9, 10, 8, 6, 9, 13, 1, 0, 0, 0, 6, 1], "percent_imaginary": "<0.1"}, "mean_frequency_cm-1": null, "zero_point_energy_meV_per_atom": null, "vibrational_entropy_J_per_K_mol_atoms": null, "isochoric_heat_capacity_J_per_K_mol_atoms": null}, "structure": {"cell": {"a": 5.451, "b": 7.624, "c": 5.362}, "sites": [["Ca", "4c", 0.042, 0.25, 0.4913], ["Ti", "4a", 0, 0, 0], ["O", "4c", 0.481, 0.25, 0.5768], ["O", "8d", 0.21, 0.5403, 0.7094]], "relaxed_in": "r²SCAN", "starting_structure": "a measured one from the Crystallography Open Database"}, "measured": ["The measured heat capacity is 19.53 J/(K·mol of atoms), at 298 K (assessed by Robie and Hemingway, U.S. Geological Survey Bulletin 2131, 1995).", "The measured standard entropy is 18.73 J/(K·mol of atoms), at 298 K (assessed by Robie and Hemingway, U.S. Geological Survey Bulletin 2131, 1995).", "A measured heat capacity is at constant pressure, and so tends to lie above one at constant volume. It also includes any share of the spins and of the conduction electrons.", "A measured entropy includes any share of the spins and of the conduction electrons, and what expansion adds, which a value at a fixed volume leaves out."], "ground_state": {"method": "r²SCAN", "program": "our DFT code", "energy_above_hull_meV_per_atom": 0, "magnetic_order": "none"}, "notes_on_the_results": {"notes": ["There are imaginary modes at 1 of the 8 wavevectors that were calculated. The lowest calculated mode is 33i cm⁻¹ at Γ. It has 52% of its kinetic energy on Ti and 45% on O, and moves the atoms mostly along c. So the crystal would distort at 0 K, unless zero-point motion prevents it. Heat can make such a structure stable, which harmonic phonons can't show.", "The optical frequencies at Γ are without the shift of the longitudinal modes, which takes none above the highest.", "The sums over the modes don't count as values, since they need every mode to be real. With every imaginary mode taken as a real one of the same size, the sums over the zone give a mean frequency of 345 cm⁻¹, a zero-point energy of 64.1 meV per atom, and at 298 K an entropy of 19.0 and a heat capacity of 19.5 J/(K·mol of atoms). The lowest gap in the spectrum runs from 567 to 741 cm⁻¹."]}, "run_times": {"this_property": ["Our DFT code, r²SCAN single point, 77 runs: from 15 s (20 atoms, 64 k-points) to 2.0 min (40 atoms, 32 k-points) on 4 vCPUs, summing to 70 min.", "Our DFT code, r²SCAN single point, 4 runs (40 atoms, 32 k-points): 11 to 23 s each on 16 vCPUs (AMD EPYC), summing to 69 s.", "Our DFT code, r²SCAN DFPT permittivity and Born charges with their ground state (20 atoms, 72 k-points, further k-points of its own for the field's response): 24 s on 16 vCPUs (AMD EPYC).", "phonopy, phonon spectrum and thermal properties from given force constants (20 atoms): 5 s on 4 vCPUs (AMD EPYC).", "phonopy, phonon density of states from given force constants (20 atoms): 1 s on 4 vCPUs (AMD EPYC).", "phonopy, phonon dispersion from given force constants (20 atoms): 2 s on 4 vCPUs (AMD EPYC).", "Together these used 5.1 vCPU-hours."]}}